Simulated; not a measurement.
{"material": "amorphous SiO₂/largely crystalline HfO₂ with an oxide layer of 50% Lu and 50% Mg", "family": "dipole layers between amorphous silica and largely crystalline hafnia", "design": {"dopant": "Mg", "codopant": "Lu", "share": 50}, "added_cations_1e14_per_cm2": {"Lu": 3.63, "Mg": 3.63}, "method": "Learned potentials made this structure. NEP89 quenched the two films, and PET-MAD relaxed them, and then, with every mass set to 25 u, melted the middle of the stack at 5000 K, held it at 3200 K for 4.5 ps, cooled it to 1400 K in 9 ps and then to 100 K, and relaxed it. r²SCAN at 500 eV (PAW, Γ point, dipole correction) then relaxed it for up to 12 steps, towards 0.12 eV/Å. Atoms tagged 0 stayed where the potentials put them, and those tagged 2 moved as one body. The undoped stacks' and crystalline oxides' values were calculated beforehand in the DFT code, with the same PAW files. A threshold shift is the vacuum step of a blank, which is the same stack with a layer of HfO₂, less this stack's.", "check_against_measurements": "This method missed its check: for six elements, differences between mean shifts were 0.32 V off, where 0.25 was allowed and predicting no change gives 0.44. That supports a large change's direction, and not its size. The other quantities are unchecked. No measured shift was compared for Lu.", "limits": "There is no silicon channel, gate metal or fixed charge, and the layer was put at the interface by hand. The potentials have no explicit long-range electrostatics. PET-MAD's energies favour large dipoles more than r²SCAN's do, so it probably exaggerates differences between layers. The slab's free faces can set its gap. The melt's height is fixed by an assumed volume for each oxide, which the added thickness mostly repeats.", "note": "This is one small glass. Its step scatters from glass to glass by 0.6 to 1.2 V, depending on the layer, so only the mean of many is a prediction. A state's shares are as the DFT code divides it among the atoms, and another division would give other shares.", "zero_of_the_shifts": "The blank only adds HfO₂ to HfO₂, which should shift nothing, yet its vacuum step lies 0.26 ± 0.05 V from that of the stack with no layer, for an unknown cause. So the zero of these shifts is unsure by about that much, and those from the blank were mostly more negative than the measured ones.", "threshold_shift_of_all_cells_V": {"mean": -0.289, "standard_error": 0.077, "cells": 128, "mean_from_the_stack_with_no_layer": -0.025}, "r2SCAN": {"vacuum_step_hafnia_less_silica_eV": -2.118, "slab_gap_eV": 3.187, "highest_filled_state_shares": {"Si": 0.03, "O": 0.96, "Hf": 0.0, "Lu": 0.0, "Mg": 0.01}, "lowest_empty_state_shares": {"Si": 0.0, "O": 0.37, "Hf": 0.63, "Lu": 0.0, "Mg": 0.0}, "threshold_shift_V": 0.726, "largest_force_left_eV_per_angstrom": 0.067, "dopants": {"Lu": {"effective_coordination_number": 5.07, "oxygen_bond_angstrom": 2.202, "share_of_its_oxygens_on_Si": 0.42, "share_of_its_oxygens_on_Hf": 0.68}, "Mg": {"effective_coordination_number": 4.04, "oxygen_bond_angstrom": 1.997, "share_of_its_oxygens_on_Si": 0.61, "share_of_its_oxygens_on_Hf": 0.5}}, "Si_O_Si_bridges": 41, "oxygens_on_one_Si": 14, "O_O_bonds": 0}, "structure_from_the_learned_potentials": {"cell_angstrom": [10.5, 10.5, 28.0], "elements": "Si O O O O O O O O O Si Si O Si O O O O O Si O O Si Si Si O O Si O O O O O Si Si Si Si O O O Si O Si O O Si O Si O O O O O O O Si Si O O Si O Si Si O O Si O O O O O Si Hf Hf O Hf Hf O O O Hf O Hf O O O O O O O O O O O Hf Hf O O O O O O O O O O O Hf O O O Hf O Hf Hf O Hf O O Hf O Hf Hf O O Hf O O Hf O O Hf Hf O Hf O O O Hf O Hf O O Hf O Lu O Mg Mg Lu Mg O O O O Mg O O O O Lu Lu", "tags": "010010000000111110100001100110100011110101010110101010110010011000011110111212122212222222211122112221121221121212111212122211122111212111121221111111111111111111", "positions_angstrom": [[1.001, 0.464, 6.067], [0.69, 9.06, 9.788], [0.733, 9.462, 5.44], [10.414, 1.648, 5.726], [6.19, 5.689, 14.104], [9.079, 9.995, 8.404], [3.467, 5.588, 7.279], [7.79, 6.24, 5.079], [2.524, 7.428, 5.454], [0.857, 7.606, 7.392], [3.625, 1.691, 6.531], [9.263, 5.832, 5.662], [9.31, 1.524, 12.492], [3.223, 0.485, 15.861], [2.316, 8.566, 11.952], [8.775, 3.489, 14.327], [7.422, 6.523, 11.432], [1.061, 4.887, 7.629], [1.432, 1.891, 12.186], [0.24, 6.236, 8.022], [2.949, 3.075, 7.017], [9.174, 3.035, 7.759], [0.988, 7.881, 5.79], [7.757, 4.981, 11.022], [2.894, 4.749, 10.998], [4.939, 6.402, 5.131], [7.831, 2.153, 5.701], [0.214, 1.042, 11.75], [0.028, 6.258, 9.596], [4.55, 7.909, 7.211], [5.103, 1.979, 9.886], [6.599, 3.22, 7.759], [0.977, 0.293, 7.673], [2.572, 4.368, 7.892], [9.177, 1.962, 14.104], [0.074, 10.355, 8.964], [0.034, 5.832, 11.158], [7.508, 9.014, 10.299], [10.41, 6.859, 5.069], [4.449, 9.78, 9.938], [3.802, 6.824, 6.246], [7.74, 2.334, 9.958], [9.294, 2.764, 6.135], [7.928, 4.854, 9.409], [5.089, 1.95, 5.863], [6.583, 7.787, 10.859], [2.886, 4.234, 9.462], [7.906, 3.385, 8.736], [1.338, 4.969, 11.475], [3.947, 0.714, 7.764], [7.779, 1.064, 14.415], [9.305, 6.053, 7.286], [10.471, 0.989, 10.126], [6.349, 5.993, 7.241], [3.664, 6.149, 11.32], [6.352, 2.358, 10.889], [7.565, 9.588, 8.735], [6.233, 4.165, 5.304], [0.051, 7.32, 11.852], [6.339, 5.727, 5.634], [6.504, 0.295, 8.509], [4.936, 0.524, 9.079], [0.81, 8.692, 11.365], [2.498, 0.951, 5.619], [7.126, 8.416, 7.716], [6.422, 2.822, 6.172], [9.533, 4.225, 5.409], [9.279, 4.903, 11.614], [5.681, 7.253, 9.578], [3.578, 3.766, 12.083], [6.335, 1.334, 12.075], [5.906, 7.376, 7.946], [9.619, 7.799, 16.381], [8.713, 2.839, 18.626], [6.87, 9.919, 19.355], [8.814, 7.096, 22.502], [4.11, 3.58, 16.512], [1.811, 8.35, 20.918], [0.454, 9.662, 18.697], [1.814, 0.376, 21.112], [3.563, 9.763, 21.401], [5.313, 8.351, 20.92], [6.925, 7.648, 13.93], [0.067, 5.946, 22.926], [3.563, 3.14, 22.873], [8.814, 5.624, 21.116], [0.064, 8.386, 22.874], [5.312, 3.1, 20.916], [7.06, 3.138, 22.872], [7.063, 8.389, 22.877], [3.565, 0.7, 22.926], [2.102, 0.826, 17.092], [2.03, 3.906, 17.516], [8.588, 9.489, 16.648], [3.564, 4.511, 21.401], [0.064, 9.761, 21.404], [8.71, 4.47, 17.434], [6.023, 8.284, 15.629], [0.064, 3.138, 22.871], [7.063, 0.699, 22.931], [1.814, 3.101, 20.916], [6.914, 2.2, 19.032], [7.101, 5.02, 19.352], [3.564, 5.949, 22.929], [8.084, 7.312, 17.822], [8.813, 8.351, 20.92], [5.316, 0.375, 21.112], [1.975, 2.356, 18.765], [4.433, 1.544, 15.764], [5.312, 5.625, 21.113], [5.337, 7.667, 18.12], [7.063, 9.761, 21.406], [6.155, 3.382, 16.132], [1.815, 7.096, 22.5], [6.684, 1.488, 15.979], [5.86, 0.18, 17.245], [2.232, 9.267, 18.146], [8.813, 0.374, 21.117], [3.978, 2.3, 18.33], [5.314, 1.846, 22.5], [3.424, 9.395, 16.299], [8.813, 1.847, 22.501], [5.313, 7.096, 22.502], [7.062, 5.95, 22.926], [0.68, 8.893, 15.77], [4.303, 7.375, 16.356], [8.402, 1.711, 16.992], [0.064, 0.699, 22.927], [1.815, 1.848, 22.5], [0.053, 4.634, 19.357], [2.635, 7.3, 17.786], [6.825, 8.901, 17.664], [7.062, 4.512, 21.401], [0.046, 1.915, 18.538], [0.065, 4.512, 21.401], [3.391, 3.837, 14.727], [3.515, 4.997, 19.364], [4.622, 5.465, 16.867], [5.423, 1.004, 19.086], [1.816, 5.626, 21.11], [8.864, 5.888, 18.88], [3.56, 8.39, 22.872], [8.813, 3.1, 20.918], [1.773, 5.63, 18.602], [5.62, 8.085, 12.138], [2.079, 8.888, 14.105], [8.551, 6.786, 15.043], [2.826, 2.405, 13.314], [7.719, 0.178, 12.556], [10.211, 0.45, 16.805], [5.29, 5.863, 18.977], [0.07, 6.625, 17.763], [2.676, 0.421, 14.35], [3.586, 10.166, 19.278], [0.249, 9.939, 12.259], [3.933, 8.176, 10.915], [8.043, 8.952, 13.206], [6.562, 3.957, 11.469], [3.386, 7.175, 14.533], [10.397, 1.405, 14.958], [4.221, 5.421, 13.385], [7.698, 4.787, 15.419]]}, "structure_after_r2SCAN": {"cell_angstrom": [10.5, 10.5, 28.0], "elements": "Si O O O O O O O O O Si Si O Si O O O O O Si O O Si Si Si O O Si O O O O O Si Si Si Si O O O Si O Si O O Si O Si O O O O O O O Si Si O O Si O Si Si O O Si O O O O O Si Hf Hf O Hf Hf O O O Hf O Hf O O O O O O O O O O O Hf Hf O O O O O O O O O O O Hf O O O Hf O Hf Hf O Hf O O Hf O Hf Hf O O Hf O O Hf O O Hf Hf O Hf O O O Hf O Hf O O Hf O Lu O Mg Mg Lu Mg O O O O Mg O O O O Lu Lu", "tags": "010010000000111110100001100110100011110101010110101010110010011000011110111212122212222222211122112221121221121212111212122211122111212111121221111111111111111111", "positions_angstrom": [[1.001, 0.464, 6.067], [0.685, 9.068, 9.781], [0.733, 9.462, 5.44], [10.414, 1.648, 5.726], [6.295, 5.858, 14.036], [9.079, 9.995, 8.404], [3.467, 5.588, 7.279], [7.79, 6.24, 5.079], [2.524, 7.428, 5.454], [0.857, 7.606, 7.392], [3.625, 1.691, 6.531], [9.263, 5.832, 5.662], [9.422, 1.642, 12.378], [3.362, 0.693, 15.733], [2.354, 8.591, 11.894], [8.861, 3.614, 14.182], [7.481, 6.58, 11.378], [1.061, 4.887, 7.629], [1.552, 1.973, 12.048], [0.24, 6.236, 8.022], [2.949, 3.075, 7.017], [9.174, 3.035, 7.759], [0.988, 7.881, 5.79], [7.793, 5.027, 10.991], [2.911, 4.81, 10.966], [4.939, 6.402, 5.131], [7.831, 2.153, 5.701], [0.323, 1.118, 11.667], [0.053, 6.29, 9.6], [4.55, 7.909, 7.211], [5.103, 2.017, 9.876], [6.599, 3.22, 7.759], [0.977, 0.293, 7.673], [2.572, 4.368, 7.892], [9.303, 2.097, 13.976], [0.074, 10.352, 8.945], [0.062, 5.887, 11.164], [7.508, 9.047, 10.29], [10.41, 6.859, 5.069], [4.469, 9.832, 9.958], [3.802, 6.824, 6.246], [7.726, 2.357, 9.977], [9.294, 2.764, 6.135], [7.961, 4.864, 9.388], [5.089, 1.95, 5.863], [6.596, 7.817, 10.832], [2.871, 4.234, 9.46], [7.906, 3.385, 8.736], [1.376, 5.043, 11.507], [3.947, 0.714, 7.764], [7.941, 1.171, 14.304], [9.305, 6.053, 7.286], [10.502, 1.013, 10.071], [6.349, 5.993, 7.241], [3.674, 6.226, 11.213], [6.326, 2.436, 10.889], [7.565, 9.588, 8.735], [6.233, 4.165, 5.304], [0.065, 7.376, 11.86], [6.339, 5.727, 5.634], [6.504, 0.295, 8.509], [4.945, 0.558, 9.073], [0.834, 8.734, 11.357], [2.498, 0.951, 5.619], [7.126, 8.416, 7.716], [6.422, 2.822, 6.172], [9.533, 4.225, 5.409], [9.306, 4.951, 11.607], [5.68, 7.274, 9.573], [3.67, 3.87, 12.03], [6.32, 1.459, 12.118], [5.906, 7.376, 7.946], [9.78, 7.985, 16.194], [8.815, 3.069, 18.427], [7.057, 10.121, 19.158], [9.004, 7.317, 22.298], [4.252, 3.798, 16.386], [2.001, 8.572, 20.713], [0.606, 9.938, 18.639], [2.004, 0.597, 20.908], [3.753, 9.984, 21.197], [5.503, 8.572, 20.715], [7.061, 7.797, 13.809], [0.257, 6.168, 22.721], [3.753, 3.361, 22.668], [9.004, 5.845, 20.912], [0.254, 8.607, 22.67], [5.502, 3.321, 20.712], [7.25, 3.36, 22.668], [7.253, 8.61, 22.673], [3.755, 0.921, 22.722], [2.23, 1.039, 16.948], [2.192, 4.096, 17.358], [8.774, 9.671, 16.477], [3.754, 4.732, 21.197], [0.254, 9.982, 21.2], [8.909, 4.697, 17.234], [6.17, 8.497, 15.48], [0.254, 3.359, 22.666], [7.253, 0.92, 22.726], [2.004, 3.322, 20.712], [7.032, 2.405, 18.838], [7.312, 5.187, 19.145], [3.754, 6.17, 22.724], [8.254, 7.492, 17.606], [9.003, 8.572, 20.715], [5.506, 0.596, 20.908], [2.105, 2.53, 18.582], [4.563, 1.761, 15.638], [5.502, 5.846, 20.908], [5.538, 7.86, 17.966], [7.253, 9.983, 21.202], [6.3, 3.593, 16.011], [2.005, 7.317, 22.295], [6.803, 1.704, 15.793], [6.031, 0.372, 17.048], [2.34, 9.466, 17.99], [9.003, 0.596, 20.912], [4.118, 2.5, 18.192], [5.504, 2.068, 22.295], [3.587, 9.614, 16.154], [9.003, 2.068, 22.297], [5.503, 7.318, 22.298], [7.252, 6.171, 22.722], [0.879, 9.117, 15.735], [4.46, 7.586, 16.223], [8.527, 1.916, 16.818], [0.254, 0.92, 22.722], [2.005, 2.069, 22.295], [0.252, 4.879, 19.165], [2.816, 7.515, 17.642], [7.003, 9.097, 17.474], [7.252, 4.733, 21.197], [0.162, 2.167, 18.38], [0.255, 4.733, 21.196], [3.486, 4.044, 14.635], [3.708, 5.203, 19.167], [4.78, 5.678, 16.72], [5.57, 1.175, 18.876], [2.006, 5.847, 20.905], [9.07, 6.105, 18.682], [3.75, 8.611, 22.667], [9.003, 3.322, 20.713], [1.965, 5.83, 18.416], [5.64, 8.091, 12.116], [2.224, 9.088, 14.004], [8.722, 6.959, 14.861], [2.888, 2.536, 13.233], [7.793, 0.344, 12.444], [10.337, 0.661, 16.685], [5.487, 6.044, 18.772], [0.255, 6.87, 17.599], [2.801, 0.637, 14.23], [3.749, 10.35, 19.076], [0.366, 10.03, 12.244], [3.942, 8.206, 10.827], [8.131, 9.101, 13.026], [6.563, 4.044, 11.438], [3.498, 7.347, 14.438], [10.554, 1.598, 14.826], [4.333, 5.592, 13.273], [7.85, 4.968, 15.278]]}, "run_times": ["melt and quench of 2 cells with the learned potential PET-MAD, 64 runs (162 atoms): 2,270 to 4,951 s each on 4 vCPUs (AMD EPYC, Intel Xeon).", "r²SCAN relaxation, 128 runs (162 atoms): 87 to 965 s each on 16 vCPUs (AMD EPYC, Intel Xeon).", "HSE06 single point, 4 runs (162 atoms): 624 to 1,263 s each on 16 vCPUs (AMD EPYC, Intel Xeon)."]}